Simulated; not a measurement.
{"formula": "ZnCr2O6", "space_group": "C2/m", "property": "refractive index and optical absorption", "method": {"name": "r²SCAN+U by independent particles, moved to HSE06's gap, without excitons, local fields, phonons or spin–orbit coupling", "program": "dft", "known_error": "We have no test on magnets, and in our tests on 54 other crystals with direct gaps over 1.2 eV, it missed the refractive index measured below the gap by 3% on average."}, "notes": ["The onsets share the error of HSE06's gap. In our tests on 44 magnetic insulators of 3d metals, HSE06 missed the measured gap, mostly an edge of absorption, by 0.7 eV on average, and was usually too wide.", "The remaining notes are on the crystal's structure and ground state.", "r²SCAN+U can choose the wrong magnetic order, or give one to a crystal that really has none."], "caution": "Some of these results are doubtful; see the notes after them.", "structure": {"cell": {"a": 9.72, "b": 3.531, "c": 6.616, "beta": 101.97}, "sites": [["Zn", "2a", 0, 0, 0], ["Cr", "4i", 0.2409, 0, 0.679], ["O", "4i", 0.093, 0, 0.7484], ["O", "4i", 0.227, 0, 0.3866], ["O", "4i", 0.3802, 0, 0.8833]], "relaxed_in": "r²SCAN+U (U = 1 eV on Cr)", "starting_structure": "a calculated one from the Alexandria database"}, "values": {"refractive_index_at_long_wavelengths": 2.26, "electronic_permittivity": 5.1, "refractive_index_at_589_nm": 2.41, "refractive_index_at_589_nm_by_polarisation": {"at 3° from c": 2.28, "along b": 2.43, "nearly perpendicular to the bc plane": 2.5}, "birefringence_at_long_wavelengths": 0.189, "birefringence_at_589_nm": 0.226, "abbe_number": null, "onset_of_direct_absorption_at_1_per_μm_eV": 2.87, "onset_above_band_gap_eV": 0.56, "onset_of_direct_absorption_at_10_per_μm_eV": 3.01, "direct_absorption_at_589_nm_per_μm": 0, "efficiency_of_an_ideal_solar_cell_0.5_μm_thick_by_direct_absorption_percent": 4.6}, "ground_state": {"method": "r²SCAN+U", "program": "dft", "energy_above_hull_meV_per_atom": 122, "magnetic_order": "antiferromagnetic"}, "notes_on_the_results": {"notes": ["Every transition is moved up by 1.58 eV, which makes the least direct gap 2.86 eV, as in HSE06. The band gap in HSE06 is 2.31 eV, and without phonons nothing is absorbed between the two.", "The transition across r²SCAN+U's least direct gap is weak: its Kane energy 2|p|²/m is 0.05 eV, as a mean over polarisations. No transition at that point up to 3.0 eV higher has a mean Kane energy of 1 eV.", "Some polarisation reaches 1 per μm at 2.86 eV, and at 2.96 eV all of them do, a spread of 0.09 eV. The first polarisation lies at 32° from a and the last at 28° from c, 82° apart.", "Up to 10 eV, the mean ε₂, smoothed by 0.1 eV, has peaks of 4.5 at 3.2 eV, 2.6 at 4.5 eV and 8.1 at 6.2 eV.", "The mean index rises by 0.1691 from 656 to 486 nm, for an Abbe number of 8.3, which doesn't count, since with phonons the crystal would absorb some of that light across its indirect gap.", "Sunlight (AM1.5G) offers 8.8 mA/cm² above the band gap of 2.31 eV, of which a film 500 nm thick on a mirror, with no reflection at its front, absorbs 2.5 by direct transitions. With only the radiative loss of a perfect absorber with that gap, a film's efficiency would be 4.6%. With so indirect a gap a real film also absorbs with a phonon's help, as silicon does, and could be far more efficient. That is as uncertain as the absorption near the edge.", "The shift exceeds the gap that it corrects, so the strength of the absorption near the edge is uncertain. Where that absorption is strong, the index is uncertain too, even at long wavelengths. In a magnet one shift for all transitions is crude, and those within an ion's own shell, which colour many such crystals, are missing.", "The remaining notes are on the crystal's structure and ground state.", "In our tests on oxides of tetravalent or pentavalent Cr, so narrow a gap in r²SCAN with a U was typically a quarter of HSE06's. So it may be several times too narrow, though the only one that we could set against measurement was too wide."]}, "run_times": {"this_property": ["HSE06 single point with band energies (18 atoms, 36 k-points, bands at 5 k-points, spin-polarised): 29 s on 16 vCPUs (AMD EPYC).", "r²SCAN+U single point with independent-particle optics (18 atoms, 192 k-points, 147 bands, k·p interpolation between the k-points, spin-polarised): 59 s on 16 vCPUs (AMD EPYC).", "r²SCAN+U single point with independent-particle optics (18 atoms, 192 k-points, 1 k-point for the optics, 43 empty bands, spin-polarised): 29 s on 16 vCPUs (AMD EPYC).", "Together these used 31 vCPU-minutes."]}}